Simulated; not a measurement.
{"formula": "LaIr2SnGe", "space_group": "P4/nmm", "property": "plasma frequency and Fermi velocity", "method": {"name": "r²SCAN", "program": "The DFT code and BoltzTraP2 26.3.1", "known_error": "In our tests on 28 metals, its plasma frequencies missed the measured ones by 13% in the median and were mostly too high, most of all in the magnets Fe and FeSn, at 1.7 and 2.6 times the measured."}, "notes": ["BoltzTraP2 interpolated the bands from 252 irreducible k-points. The sums over the Fermi surface are at 300 K, without spin–orbit coupling. The plasma frequency is Drude's, unscreened. All electrons are taken to have one mean free path λ, which isn't calculated. Correlations that make electrons heavier are left out."], "caution": "The crystal's structure or ground state is in some doubt; see the notes after the results.", "structure": {"origin_choice": 2, "cell": {"a": 4.429, "c": 10.426}, "sites": [["La", "2c", 0.25, 0.25, 0.266], ["Ir", "2a", 0.75, 0.25, 0], ["Ir", "2c", 0.25, 0.25, 0.6111], ["Sn", "2c", 0.25, 0.25, 0.863], ["Ge", "2b", 0.75, 0.25, 0.5]], "relaxed_in": "r²SCAN", "starting_structure": "a calculated one from the Open Quantum Materials Database"}, "values": {"plasma_frequency_eV": 3.56, "rms_fermi_velocity_1e5_m_per_s": 4.07, "resistivity_times_mean_free_path_1e-16_ohm_m2": 17.2, "lowest_plasma_frequency_eV": 2.02, "highest_plasma_frequency_eV": 4.12, "resistivity_times_mean_free_path_along_best_axis_1e-16_ohm_m2": 13.2, "resistivity_times_mean_free_path_along_worst_axis_1e-16_ohm_m2": 44.7}, "ground_state": {"method": "r²SCAN", "program": "dft", "energy_above_hull_meV_per_atom": 51, "magnetic_order": "none"}, "notes_on_the_results": {"notes": ["The plasma frequency is 4.12 eV in the ab plane and 2.02 along c, with a root mean square of 3.56. On their own k-mesh, these sums have 0.60 states per eV and atom at the Fermi level.", "The resistivity times λ is 13.2 × 10⁻¹⁶ Ω m² in the ab plane and 44.7 along c, with a harmonic mean of 17.2.", "The remaining notes are on the crystal's structure and ground state.", "The crystal lies 51 meV per atom above another structure of this formula, one from our own calculations in space group P4/nmm too but with its atoms arranged differently."]}, "run_times": {"this_property": ["r²SCAN single point with band energies (10 atoms, 256 k-points, bands at 50 k-points): 19 s on 4 vCPUs (AMD EPYC).", "r²SCAN single point with band energies, 4 runs (10 atoms, 256 k-points): from 9 s (bands at 105 k-points) to 16 s (bands at 320 k-points) on 16 vCPUs (AMD EPYC), summing to 52 s.", "BoltzTraP2, band interpolation and Boltzmann transport, 3 runs (10 atoms, 8 bands): from 3 s (50 irreducible k-points) to 4 s (252 irreducible k-points) on 4 vCPUs (Intel Xeon), summing to 11 s.", "Together these used 16 vCPU-minutes."]}}